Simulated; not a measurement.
{"formula": "NaGe6As6", "space_group": "C2/m", "property": "relaxed structure and formation energy", "method": {"name": "r²SCAN", "program": "dft", "known_error": "On compounds other than oxides and halides in our tests, it missed measured formation enthalpies by 0.06 eV per atom and volumes by 1.6% on average. Its competing phases and elements may have used any of our builds. Put on one zero, their energies agreed within 0.13 meV per atom in nine of ten, but about one magnetic run in fifty ended in another state."}, "notes": ["A learned potential took the relaxation's first steps, and DFT finished it. No distortion of lower symmetry was looked for, except any that an order of spins or orbitals brings, so the crystal may be unstable against one.", "The hull is built from a list of measured and predicted phases of these elements, in the same method. Most of those were relaxed by a learned potential and then loosely by DFT, which in a few left the potential's cell as it was.", "The states at the Fermi level are averaged over about 0.1 eV.", "A label such as Ge1 counts that element's sites, in the structure's order.", "The formation energy is relative to bcc Na, diamond Ge and black As (not its usual form).", "Our list of phases has no other structure of this formula, so none was compared."], "structure": {"cell": {"a": 22.152, "b": 3.817, "c": 7.437, "beta": 93.8}, "sites": [["Na", "2a", 0, 0, 0], ["Ge", "4i", 0.0536, 0, 0.4694], ["Ge", "4i", 0.3194, 0, 0.3315], ["Ge", "4i", 0.3184, 0, 0.6694], ["As", "4i", 0.1173, 0, 0.7567], ["As", "4i", 0.2201, 0, 0.1587], ["As", "4i", 0.4287, 0, 0.7324]], "relaxed_in": "r²SCAN", "before_relaxation": {"source": "a calculated one from the Materials Project", "space_group": "C2/m", "cell": {"a": 22.605, "b": 3.889, "c": 7.343, "beta": 92.84}, "sites": [["Na", "2a", 0, 0, 0], ["Ge", "4i", 0.0537, 0, 0.4684], ["Ge", "4i", 0.3193, 0, 0.3298], ["Ge", "4i", 0.3201, 0, 0.6758], ["As", "4i", 0.1178, 0, 0.7624], ["As", "4i", 0.2207, 0, 0.1541], ["As", "4i", 0.4287, 0, 0.7416]]}}, "values": {"formation_energy_eV_per_atom": -0.103, "energy_above_hull_meV_per_atom": 40, "cohesive_energy_eV_per_atom": 3.3, "band_gap_eV": 0.0, "states_at_fermi_level_per_eV_per_atom": 0.32, "unenhanced_sommerfeld_coefficient_mJ_per_K2_per_mol_of_atoms": 0.76, "density_g_per_cm3": 4.81, "volume_Å3_per_atom": 24.13, "magnetic_order": "none", "dimensions_of_bonding": 3, "is_polar": false, "nearest_neighbours_Å": {"Ge–Ge": 2.45, "Ge–As": 2.46, "Na–As": 3.11}, "neighbours": {"Na": "6 As (4 at 3.11 and 2 at 3.26 Å) [NaAs₆ octahedron, angles 76 to 104°]", "Ge1, Ge2 and Ge3": "1 Ge at 2.45 to 2.51 Å and 3 As at 2.46 to 2.48 Å [GeAs₃, with angles of 100 to 115°]", "As1": "3 Ge at 2.48 Å and 1 Na at 3.26 Å", "As2": "3 Ge (1 at 2.47 and 2 at 2.48 Å)", "As3": "3 Ge (1 at 2.46 and 2 at 2.48 Å) and 2 Na at 3.11 Å"}, "shortest_distances_of_other_pairs_Å": {"Na–Ge": 3.61, "Na–Na": 3.82}, "lowest_mixture_of_other_formulas": [{"formula": "NaGe3As3", "space_group": "Pmc2_1", "share_of_atoms": 0.538, "formation_energy_eV_per_atom": -0.213, "structure_is_by_analogy": true}, {"formula": "GeAs", "space_group": "C2/m", "share_of_atoms": 0.462, "formation_energy_eV_per_atom": -0.061, "structure_is_from": "the Materials Project"}], "energy_above_that_mixture_meV_per_atom": 40}, "notes_on_the_results": {"notes": ["Through its 6 As, Na shares edges with 2 Na and 2 Ge, and corners with 14 Ge. Through its 3 As, Ge1 shares an edge with 1 Na, and corners with 3 Na and 6 Ge (Ge–As–Ge 94 to 101°). Through their 3 As, Ge2 and Ge3 each share corners with 2 Na and 6 Ge (Ge–As–Ge 93 to 101°).", "The relaxed crystal is itself among the listed phases, one from the Materials Project, and the Materials Project or the COD lists a sample in its space group.", "No moments survive from a start with parallel spins.", "Its Fermi level lies about 0.5 eV above a gap of about 1.0 eV, with 1 electron between them for every 13 atoms."]}, "run_times": {"relaxation_and_ground_state": ["r²SCAN single point, 2 runs (13 atoms): 22 s (36 k-points, spin-polarised) and 24 s (135 k-points, light settings) on 4 vCPUs (AMD EPYC).", "r²SCAN single point, 2 runs (13 atoms): 13 s (135 k-points, spin-polarised, light settings) and 14 s (320 k-points) on 16 vCPUs (AMD EPYC).", "r²SCAN relaxation (13 atoms, 120 k-points, 6 steps): 21 s on 16 vCPUs (AMD EPYC).", "r²SCAN single point with band energies (13 atoms, 144 k-points, bands at 240 k-points): 26 s on 16 vCPUs (AMD EPYC).", "Together these used 23 vCPU-minutes."]}}